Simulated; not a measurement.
{"formula": "Cu2MgSbSe4", "space_group": "I-42m", "property": "electric field gradients and quadrupole couplings", "method": {"name": "r²SCAN+rVV10", "program": "dft", "known_error": "In our tests on 74 crystals, 83 quadrupole couplings of various elements lay typically 10% from the measured ones, and within 25% four times in five, though small ones can be far off."}, "notes": ["The gradients are for atoms at rest. Vzz is the tensor's principal value of largest size. A coupling is the size of eQVzz/h, for the isotope's tabulated quadrupole moment Q (Stone, IAEA, INDC(NDS)-0833, 2021).", "Spin–orbit coupling is left out, which can move the gradients at and beside Sb. In our tests it moved some heavy elements' by next to nothing, and Bi's in Bi₂Se₃ by over half."], "caution": "Some of these results are doubtful; see the notes after them.", "structure": {"cell": {"a": 5.817, "c": 11.533}, "sites": [["Cu", "4d", 0, 0.5, 0.25], ["Mg", "2a", 0, 0, 0], ["Sb", "2b", 0, 0, 0.5], ["Se", "8i", 0.2411, 0.2411, 0.1418]], "relaxed_in": "r²SCAN+rVV10", "starting_structure": "a calculated one from the Alexandria database"}, "values": {"sites": {"Cu": {"Vzz_1e21_V_per_m2": -1.01, "asymmetry": 0.0, "Vzz_axis": "along c", "isotope": "63Cu", "quadrupole_coupling_size_MHz": 5.35, "highest_NQR_line_MHz": 2.68}, "Mg": {"Vzz_1e21_V_per_m2": -0.48, "asymmetry": 0.0, "isotope": "25Mg", "quadrupole_coupling_size_MHz": 2.29, "highest_NQR_line_MHz": 0.686}, "Sb": {"Vzz_1e21_V_per_m2": 2.53, "asymmetry": 0.0, "isotope": "121Sb", "quadrupole_coupling_size_MHz": 33.3, "highest_NQR_line_MHz": 9.98}, "Se": {"Vzz_1e21_V_per_m2": 24.9, "asymmetry": 0.18}}}, "ground_state": {"method": "r²SCAN+rVV10", "program": "dft", "energy_above_hull_meV_per_atom": 98, "magnetic_order": "none"}, "notes_on_the_results": {"notes": ["By Löwdin's projections, Cu's d orbitals hold 9.78 electrons, and dxy + dx²−y² − (dxz + dyz)/2 − dz² is −0.06, with z along the axis of Vzz. These counts move charge from anions to cations, so they compare only between sites with like neighbours, and to about 0.03 electron. A positive imbalance makes Vzz more positive, but uneven p orbitals, which aren't counted, often outweigh it.", "At Mg, Sb and Se, a coarser mesh of k-points may change the gradient by up to a quarter, or by 0.04 × 10²¹ V/m² where it is small."]}, "run_times": {"this_property": ["r²SCAN+rVV10 single point with electric field gradients, 2 runs (8 atoms): 14 s (972 k-points) and 24 s (2,025 k-points) on 16 vCPUs (AMD EPYC).", "r²SCAN+rVV10 single point (8 atoms, 432 k-points): 39 s on 4 vCPUs (AMD EPYC).", "Together these used 13 vCPU-minutes."]}}